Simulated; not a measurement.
{"formula": "Cs5P5Se12", "space_group": "P-4", "property": "the band gap in the modified Becke–Johnson potential, a semilocal stand-in for a hybrid", "method": {"name": "the mBJ potential, starting from the crystal as relaxed in r²SCAN+rVV10", "program": "VASP 6.6.1", "run_in": "mBJ", "in_general": "Tran and Blaha's potential (2009) is made for gaps. It is self-consistent on the ground state's structure and magnetic order, without spin–orbit coupling. In our tests against measured gaps, it erred by 0.2 eV without bias for 29 common s–p semiconductors, where r²SCAN was 0.55 too low. mBJ averaged 0.7 too low for wide-gap insulators, 0.4 for empty d shells and 1.3 for copper(I). Open d shells can be far off. VASP gives the potential and its levels, and our own scripts find the band edges.", "caveats": ["The authors of mBJ fitted its two parameters to the measured band gaps of 23 solids, and this crystal may have been among them."]}, "values": {"band_gap_in_mBJ_in_eV": 1.97, "excess_of_the_least_direct_gap_over_the_band_gap_in_mBJ_in_eV": 0.19}, "structure": {"cell": {"a": 13.877, "c": 7.524}, "sites": [["Cs", "2e", 0, 0, 0.2478], ["Cs", "4h", 0.0334, 0.3239, 0.2541], ["Cs", "4h", 0.3141, 0.3455, 0.7299], ["P", "2g", 0, 0.5, 0.7555], ["P", "4h", 0.1132, 0.7444, 0.7469], ["P", "4h", 0.2016, 0.6066, 0.7328], ["Se", "4h", 0.0352, 0.314, 0.7487], ["Se", "4h", 0.1301, 0.5209, 0.9577], ["Se", "4h", 0.1487, 0.8231, 0.5071], ["Se", "4h", 0.151, 0.816, 0.9925], ["Se", "4h", 0.1629, 0.5335, 0.4888], ["Se", "4h", 0.3508, 0.6292, 0.782]], "relaxed_in": "r²SCAN+rVV10", "starting_structure": "a measured one from the Crystallography Open Database"}, "notes_on_the_results": {"notes": ["Band gap in mBJ, by VASP, on the structure that r²SCAN+rVV10 gave: 1.97 eV, indirect, from Γ to M. The least direct gap is 2.16 eV, at a point near k = (0.43, 0.43, 0). Here k is in the reciprocal axes of the conventional cell.", "The potential's strength c, which follows from the cell's mean of |∇ρ|/ρ, is 1.27. Becke and Johnson's own potential has c = 1.", "Band gap in r²SCAN+rVV10 itself, by our DFT code in the ground state: 1.72 eV, indirect, from Γ to M."]}, "run_times": {"this_calculation": ["VASP, mBJ ground state and band-edge search (44 atoms, 8 k-points): 50 min on 16 vCPUs (AMD EPYC)."]}}